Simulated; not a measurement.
{"conductor": "CoSi2 (fluorite)", "grain_boundary": "asymmetric 61.9° boundary (1 -5 5)/(-7 -1 1) (Σ17)", "guest": "C", "series": ["One C atom in each repeat of the asymmetric 61.9° boundary (1 -5 5)/(-7 -1 1) (Σ17) of CoSi2 (fluorite)"], "method_of_the_energies": "Plane-wave PAW DFT in our DFT code, at 0 K, without vibrations or spin–orbit coupling. The periodic cell has 236 atoms, and two boundaries about 15 Å apart, which an inversion makes alike. r²SCAN relaxed its atoms (to 0.015 eV/Å, on a coarser mesh, and without the program's test for saddles) and its third vector. The energies are single points on a mesh of 20 k-points in the whole zone, in a single layer along the normal, with a Gaussian smearing of 0.15 eV extrapolated to none, and with the search for lower electronic states on. Those in PBEsol and RPBE are on r²SCAN's structures, scaled evenly to each method's own bulk volume. The plane waves fade out smoothly around 540 eV in r²SCAN, 510 eV in PBEsol and 510 eV in RPBE. The segregation energy is the cost of moving the guest to the boundary from the perfect crystal, so a negative one favours the boundary. In the perfect crystal the guest is taken as an added atom, and has the lowest of 8 forms that r²SCAN relaxed, in holes that a learned potential proposed, or from starts based on forms that our separate searches had found in other cells. That cell is fixed, and has 144 sites and 80 k-points. Any of the host's formula units that are gained or lost count at the bulk's energy. The clean boundary has the same cutoffs and k-points.", "method_of_the_resistance": "Landauer transmission at zero bias between two semi-infinite perfect crystals, from plane-wave PAW DFT in our DFT code, in r²SCAN, PBEsol and LAK (the meta-GGA of Lebeda, Aschebrock and Kümmel), all on one structure. The junction's potential comes from a slab of 358 atoms, with about 15 Å or more of each crystal, k-points that span 38 Å or more, a Gaussian smearing of 0.1 eV and no search for lower electronic states. Each crystal's potential comes from a bulk run of its own. The plane waves fade out smoothly around 540 eV in r²SCAN, 510 eV in PBEsol and 570 eV in LAK. The conductance per area, G, is averaged over the electrons' energies at 300 K, with the atoms at rest, and is summed over 58 inequivalent k-points in r²SCAN, on a fixed mesh of 14×8. With G₁ and G₂ the perfect crystals' ballistic conductances, the specific resistance is 1/G − (1/G₁ + 1/G₂)/2, a formula that takes the arriving electrons' directions to be randomised. 1 fΩ m² is 10⁻¹⁵ Ω m². The junction is one boundary of the periodic cell, cut midway to the next on each side, and not relaxed again. The program's second, refined self-consistent run was left out.", "structure_found_by": "The clean boundary is the lowest that r²SCAN relaxed after a search on learned potentials. The learned potential PET-MAD relaxed one C atom in each of 222 of the boundary's holes, which gave 107 unlike sites that lie within 4 Å of its plane and beside a disturbed atom. This series takes that potential's three lowest, and others spread evenly over its ranks. This one was number 1 from the lowest, and r²SCAN relaxed it, with no annealing. The guests repeat with the cell.", "tests": "For three lone O and C atoms at such boundaries in Ru and Cu, finer meshes at the boundary changed the segregation energy by at most 0.025 eV (2.5%). A finer sum over k-points, with 15 Å of each crystal in place of 11, changed the added resistance by at most 3% of itself. Thicker grains weren't tested with a guest. Without one, grains about 1.7 times as thick changed the resistance by 7% in MoSi2, by 4% in Cu and by under 2% in seven other conductors. On 15 ordered grain boundaries in 11 conductors, 25 Å of each crystal in the slab changed the resistance by at most 0.5%. As a second code, SIESTA with TBtrans repeated 21 of our smaller general boundaries and faults in PBEsol, on the same structures and by the same formula. Of those, 9 had guests, and all were drawn at random. Our DFT code's whole resistance differed from SIESTA's by a median 0.9%, and by at most 19%.", "lab_check": "We found no usable measurement of what a known amount of an impurity adds to a boundary's resistance. On elemental metals' clean boundaries this method missed its lab check, as in earlier studies, since real polycrystals resisted up to several times as much. These energies haven't been compared with measurements.", "geometry": {"chosen": "At random, from the boundaries with unlike planes on the two sides that fit a small periodic cell, are turned by over 15° and lie over 10° from a symmetric one, leaving out those near Σ3 to Σ11. It stands for a general boundary, but isn't a draw from a real film's.", "lower grain": {"plane": "(1 -5 5)", "along_x": "[0 -1 -1]"}, "upper grain": {"plane": "(-7 -1 1)", "along_x": "[0 -1 -1]"}, "disorientation_deg": 61.9, "that_smallest_equivalent_rotation's_axis_from_the_boundary's_normal_deg": 37, "sigma": 17, "largest_strain_of_either_grain_in_the_plane_percent": 0.0, "r²SCAN_lattice_constants_A": [5.316, 5.316, 5.316]}, "doubts": ["Some of these results are doubtful; see the notes after them."], "guests_per_nm2": 0.99, "segregation_energy_eV": {"r²SCAN": -0.69, "PBEsol": -0.56, "RPBE": -0.69}, "resistance": {"r²SCAN": {"specific_resistance_fOhm_m2": 2.34, "conductance_per_fOhm_m2": 0.2779, "perfect_crystal's_ballistic_conductance_per_fOhm_m2": {"lower grain": 0.8, "upper grain": 0.792}, "percent_of_channels_reflected": {"lower grain": 65.3, "upper grain": 64.9}, "percent_that_must_reflect_for_want_of_a_channel_at_the_same_wavevector_of_this_cell": {"lower grain": 6.0, "upper grain": 5.0}, "change_in_the_resistance_on_every_other_k_point_percent": 0.2}, "PBEsol": {"specific_resistance_fOhm_m2": 2.27, "conductance_per_fOhm_m2": 0.2842, "perfect_crystal's_ballistic_conductance_per_fOhm_m2": {"lower grain": 0.806, "upper grain": 0.801}, "percent_of_channels_reflected": {"lower grain": 64.8, "upper grain": 64.5}, "percent_that_must_reflect_for_want_of_a_channel_at_the_same_wavevector_of_this_cell": {"lower grain": 6.0, "upper grain": 5.0}, "change_in_the_resistance_on_every_other_k_point_percent": -0.1}, "LAK": {"specific_resistance_fOhm_m2": 2.44, "conductance_per_fOhm_m2": 0.2702, "perfect_crystal's_ballistic_conductance_per_fOhm_m2": {"lower grain": 0.796, "upper grain": 0.784}, "percent_of_channels_reflected": {"lower grain": 66.0, "upper grain": 65.6}, "percent_that_must_reflect_for_want_of_a_channel_at_the_same_wavevector_of_this_cell": {"lower grain": 6.0, "upper grain": 5.0}, "change_in_the_resistance_on_every_other_k_point_percent": 0.3}}, "its_range_across_methods_as_percent_of_their_mean": 6.9, "resistivity_that_one_such_boundary_across_a_line_every_10_nm_would_add_uOhm_cm": {"r²SCAN": 23.4, "PBEsol": 22.7, "LAK": 24.4}, "the_clean_boundary": {"r²SCAN_energy_J_m2": 1.13, "specific_resistance_fOhm_m2": {"r²SCAN": 2.97, "PBEsol": 2.86, "LAK": 3.09}}, "added_resistance": {"fOhm_m2": {"r²SCAN": -0.62, "PBEsol": -0.58, "LAK": -0.65}, "as_percent_of_the_clean": {"r²SCAN": -21.0, "PBEsol": -20.4, "LAK": -21.2}, "agreement": "Every method has the resistance fall.", "fOhm_m2_on_every_other_k_point": {"r²SCAN": -0.67, "PBEsol": -0.64, "LAK": -0.68}}, "the_boundary": {"about": "In r²SCAN, against the perfect crystal with as many atoms. An atom is disturbed if its dozen or so nearest neighbours lie, as a root mean square, over 0.23 Å from their places on either side, where one of the wrong element counts as missing. Those counts, the distances and the holes are of the host's atoms alone. A guest's neighbours reach to 1.25 times its shortest bond to another element, allowing for the atoms' sizes.", "guests": [{"height_over_the_boundary's_plane_A": -2.0, "neighbours_A": [["Si", 1.88], ["Si", 1.94], ["Co", 1.99], ["Co", 1.99], ["Co", 2.06], ["Si", 2.17]], "Voronoi_volume_A3": 9.1}], "the_guest_in_the_bulk": {"sort": "an added atom, 0.3 Å from a site of Co, which leaves 1 Co over 1 Å from any site", "neighbours_A": [["Si", 2.09], ["Si", 2.11], ["Si", 2.11], ["Si", 2.11], ["Si", 2.24], ["Si", 2.59], ["Si", 2.59]], "Voronoi_volume_A3": 10.4}, "farthest_that_a_host_atom_moved_A": 0.3, "with_the_guests": {"repeat's_area_A2": 100.9, "excess_volume_A3_per_A2": 0.21, "disturbed_atoms_per_nm2": 65.4, "thickness_of_their_layer_A": 9.1, "change_in_pairs_within_2.48_A_per_nm2": {"Si–Si": 5.9, "Si–Co": -17.8, "Co–Co": 0.0}, "shortest_distances_A": {"Si–Si": {"here": 2.29, "in_the_bulk": 2.66}, "Si–Co": {"here": 2.17, "in_the_bulk": 2.3}, "Co–Co": {"here": 2.59, "in_the_bulk": 3.76}}, "roomiest_hole's_distance_to_its_atoms_A": {"here": 2.3, "in_the_bulk": 2.3}}, "clean": {"repeat's_area_A2": 100.9, "excess_volume_A3_per_A2": 0.18, "disturbed_atoms_per_nm2": 66.4, "thickness_of_their_layer_A": 9.1, "change_in_pairs_within_2.48_A_per_nm2": {"Si–Si": 5.9, "Si–Co": -12.9, "Co–Co": 0.0}, "shortest_distances_A": {"Si–Si": {"here": 2.29, "in_the_bulk": 2.66}, "Si–Co": {"here": 2.17, "in_the_bulk": 2.3}, "Co–Co": {"here": 2.54, "in_the_bulk": 3.76}}, "roomiest_hole's_distance_to_its_atoms_A": {"here": 2.3, "in_the_bulk": 2.3}}}, "structure": {"repeat_in_the_plane_A": [[7.5173, 0.0, 0.0], [1.8793, 13.4211, 0.0]], "lower_crystal": {"fills_the_heights_below_A": 0.0, "vectors_A": [[-3.7586, 0.0, 0.0], [-1.8793, -13.4211, 0.0], [0.0, 5.2632, 0.7443]], "atoms_A": [["Co", 7.517, 10.79, -0.372], ["Si", 5.638, 12.105, -0.186], ["Si", 1.879, 14.737, 0.186]]}, "atoms_between_A": [["Si", 3.779, 1.322, 0.214], ["Si", 7.537, 1.311, 0.225], ["Co", 5.667, 2.667, 0.426], ["Co", 1.901, 2.666, 0.434], ["Si", 7.551, 3.992, 0.687], ["Si", 3.794, 3.988, 0.705], ["Si", 7.517, 6.574, 0.939], ["Si", 3.754, 6.585, 0.975], ["Co", 5.629, 7.898, 1.004], ["Co", 1.844, 7.918, 1.069], ["Si", 7.477, 9.226, 1.233], ["Si", 3.713, 9.222, 1.237], ["Si", 3.74, 11.777, 1.647], ["Si", 7.483, 11.775, 1.654], ["Co", 5.616, 13.102, 1.866], ["Co", 1.861, 13.07, 1.88], ["Si", 5.638, 1.002, 2.013], ["Si", 1.868, 1.002, 2.024], ["Si", 5.701, 3.705, 2.455], ["Si", 1.94, 3.712, 2.464], ["Si", 5.705, 6.471, 2.78], ["Si", 1.992, 6.445, 2.801], ["Co", 7.585, 5.129, 2.829], ["Co", 3.842, 5.123, 2.852], ["Si", 5.517, 9.049, 2.879], ["Si", 1.787, 9.039, 3.006], ["Co", 3.673, 10.22, 3.421], ["Co", 7.37, 10.19, 3.453], ["Si", 5.583, 11.598, 3.556], ["Si", 1.816, 11.565, 3.577], ["Si", 3.806, 0.688, 3.921], ["Si", 7.571, 0.678, 3.923], ["Co", 5.698, 1.981, 4.065], ["Co", 1.933, 1.993, 4.085], ["Si", 7.58, 3.258, 4.172], ["Si", 3.825, 3.256, 4.18], ["Si", 7.67, 6.621, 4.49], ["C", 7.81, 8.553, 4.496], ["Si", 3.941, 6.667, 4.553], ["Co", 5.855, 7.993, 4.805], ["Co", 2.136, 7.898, 4.881], ["Si", 3.796, 11.356, 5.363], ["Si", 7.56, 11.371, 5.421], ["Co", 7.597, 4.844, 5.756], ["Co", 3.869, 4.824, 5.76], ["Si", 5.693, 0.539, 5.791], ["Si", 5.73, 3.521, 5.796], ["Si", 1.967, 3.536, 5.819], ["Si", 1.931, 0.572, 5.825], ["Co", 5.678, 12.599, 5.838], ["Co", 1.936, 12.589, 5.844], ["Si", 3.885, 8.896, 6.001], ["Si", 5.74, 6.115, 6.196], ["Si", 1.989, 6.076, 6.245], ["Si", 7.662, 8.993, 6.317], ["Si", 5.655, 10.553, 6.902], ["Si", 2.014, 10.539, 6.927], ["Co", 5.732, 8.375, 7.361], ["Co", 2.025, 8.344, 7.452], ["Si", 3.85, 0.641, 7.617], ["Si", 7.58, 0.639, 7.618], ["Si", 5.727, 2.372, 7.774], ["Si", 1.967, 2.439, 7.864], ["Si", 7.626, 4.492, 7.988], ["Si", 3.854, 4.493, 7.993], ["Co", 5.711, 12.044, 8.487], ["Co", 1.98, 12.047, 8.493], ["Si", 5.737, 6.398, 8.59], ["Si", 1.999, 6.287, 8.634], ["Si", 7.632, 8.103, 8.857], ["Si", 3.878, 8.116, 8.878], ["Co", 7.582, 2.393, 9.059], ["Co", 3.874, 2.392, 9.06], ["Si", 5.74, 9.89, 9.309], ["Si", 1.997, 9.893, 9.326], ["Co", 5.737, 4.16, 9.486], ["Si", 7.609, 11.771, 9.709], ["Si", 3.851, 11.767, 9.735], ["Co", 7.593, 5.953, 9.797], ["Co", 3.902, 5.952, 9.823], ["Si", 3.858, 0.213, 10.13], ["Si", 0.097, 0.212, 10.134], ["Si", 1.972, 2.047, 10.453], ["Si", 5.734, 1.959, 10.475], ["Co", 7.625, 9.608, 10.572], ["Co", 3.868, 9.616, 10.602], ["Si", 7.695, 3.877, 10.848], ["Si", 3.783, 3.875, 10.851], ["Si", 1.984, 5.725, 11.183], ["Si", 5.75, 5.796, 11.245], ["Co", 3.859, 13.385, 11.39], ["Co", 7.614, 13.341, 11.408], ["Si", 7.625, 7.541, 11.551], ["Si", 3.867, 7.541, 11.556], ["Si", 1.982, 9.396, 11.923], ["Si", 5.749, 9.399, 11.923], ["Co", 5.742, 3.633, 12.034], ["Co", 1.98, 3.61, 12.134], ["Si", 7.624, 11.21, 12.271], ["Si", 3.865, 11.239, 12.275], ["Si", 1.984, 13.081, 12.697], ["Si", 5.731, 13.084, 12.697], ["Co", 1.985, 7.286, 12.843], ["Co", 5.747, 7.316, 12.881], ["Si", 5.74, 1.525, 13.056], ["Si", 1.985, 1.515, 13.079], ["Si", 3.879, 3.346, 13.413], ["Si", 7.601, 3.344, 13.414], ["Co", 1.989, 10.972, 13.589], ["Co", 5.741, 10.976, 13.59], ["Si", 5.745, 5.19, 13.78], ["Si", 1.991, 5.189, 13.798], ["Si", 3.86, 7.037, 14.171], ["Si", 7.63, 7.036, 14.172], ["Co", 7.608, 1.254, 14.363], ["Co", 3.877, 1.254, 14.369], ["Si", 1.99, 8.867, 14.535], ["Si", 5.744, 8.884, 14.556]], "upper_crystal": {"fills_the_heights_above_A": 14.726, "vectors_A": [[-3.7586, 0.0, 0.0], [1.8794, -13.4211, 0.0], [0.0, 3.6842, 0.7443]], "atoms_A": [["Co", 5.745, 9.925, 18.819], ["Si", 3.865, 10.188, 17.517], ["Si", 0.107, 10.714, 14.912]]}}, "notes_on_the_results": {"doubts": ["Atoms in the middle between the two boundaries lie up to 0.2 Å from the crystal's sites, so the junction is strained where it meets the perfect crystals, and a longer cell may give other values.", "In r²SCAN, PBEsol and LAK: a crystal's potential in the slab strays from its bulk's by over 0.15 eV somewhere, so the slab may be too short."]}, "run_times": ["relaxations of the guest in the boundary's holes, on the learned potential PET-MAD (236 atoms): 1,039 s on 32 vCPUs (AMD EPYC).", "r²SCAN relaxation of the boundary with its guest, in our DFT code (236 atoms): 581 s on 16 vCPUs (Intel Xeon).", "r²SCAN single points of the grains' perfect crystals, in our DFT code (3 atoms): 8 s on one H200.", "r²SCAN relaxation of the clean boundary, in our DFT code (234 atoms): 9 s on one H200.", "relaxations of the guest in the perfect crystal's holes, on the learned potential PET-MAD (145 atoms): 310 s on 32 vCPUs (AMD EPYC).", "r²SCAN relaxation of the guest in the perfect crystal, in our DFT code, 8 runs (145 atoms): 11 to 16 s each on one H100.", "r²SCAN single point of the perfect supercell, in our DFT code, 2 runs (144 atoms): 8 to 59 s each on one H200.", "r²SCAN single point of the guest in the perfect crystal, in our DFT code, 4 runs (145 atoms): 69 to 75 s each on one H100.", "PBEsol relaxation of the bulk, in our DFT code (3 atoms): 7 s on 16 vCPUs (AMD EPYC).", "PBEsol single point of the guest in the perfect crystal, in our DFT code (145 atoms): 41 s on one H100.", "PBEsol single point of the perfect supercell, in our DFT code (144 atoms): 26 s on one H200.", "RPBE relaxation of the bulk, in our DFT code (3 atoms): 10 s on 16 vCPUs (AMD EPYC).", "RPBE single point of the guest in the perfect crystal, in our DFT code (145 atoms): 44 s on one H100.", "RPBE single point of the perfect supercell, in our DFT code (144 atoms): 36 s on one H200.", "r²SCAN single point of the bicrystal with its guests, in our DFT code (236 atoms): 894 s on 32 vCPUs (AMD EPYC).", "r²SCAN single points of the grains' perfect crystals, in our DFT code (3 atoms): 17 s on one H100.", "PBEsol single point of the bicrystal with its guests, in our DFT code (236 atoms): 1,534 s on 32 vCPUs (AMD EPYC 9755).", "PBEsol single points of the grains' perfect crystals, in our DFT code (3 atoms): 12 s on one H100.", "RPBE single point of the bicrystal with its guests, in our DFT code (236 atoms): 804 s on 32 vCPUs (AMD EPYC 9755).", "RPBE single points of the grains' perfect crystals, in our DFT code (3 atoms): 12 s on one H100.", "r²SCAN single point of the bicrystal, in our DFT code (234 atoms): 55 s on one H100.", "PBEsol single point of the bicrystal, in our DFT code (234 atoms): 28 s on one H100.", "RPBE single point of the bicrystal, in our DFT code (234 atoms): 45 s on one H100.", "r²SCAN transmission in our DFT code, 2 runs (357 to 358 atoms): 184 to 192 s each on one H100.", "PBEsol transmission in our DFT code, 2 runs (357 to 358 atoms): 169 to 174 s each on one H100.", "LAK transmission in our DFT code, 2 runs (357 to 358 atoms): 192 to 200 s each on one H100.", "r²SCAN relaxation of the boundary with its guests taken out again, in our DFT code (234 atoms): 309 s on 16 vCPUs (Intel Xeon 6975P-C)."]}